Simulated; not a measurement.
{"formula": "Ba2GeSi3O10", "space_group": "P2_1", "property": "piezoelectric response", "method": {"name": "r²SCAN, from the Berry phases and stresses of strained cells, the Born charges and the vibrations at Γ, at 0 K", "program": "dft", "known_error": "In our tests of r²SCAN on three crystals like wurtzite, d₃₃ was 2 to 20% from the measured one, and a soft crystal's coefficients, or those whose electrons' and atoms' parts largely cancel, can be much further off."}, "notes": ["The coefficients are the independent ones of one domain, in Voigt's notation, with x along a and y in the plane of a and b. e is for a held strain, and d for a free crystal. Both change sign in the inverted crystal.", "The remaining notes are on the crystal's structure and ground state.", "The gap in r²SCAN is typically 20 to 30% too narrow, by our tests."], "caution": "Some of these results are doubtful; see the notes after them.", "structure": {"cell": {"a": 4.652, "b": 13.674, "c": 7.772, "beta": 90.14}, "sites": [["Ba", "2a", 0.0354, 0, 0.0022], ["Ba", "2a", 0.4606, 0.9133, 0.4984], ["Ge", "2a", 0.3893, 0.6405, 0.2963], ["Si", "2a", 0.1136, 0.277, 0.8048], ["Si", "2a", 0.1163, 0.2742, 0.204], ["Si", "2a", 0.3828, 0.641, 0.7064], ["O", "2a", 0.0064, 0.8693, 0.7071], ["O", "2a", 0.0238, 0.8714, 0.2782], ["O", "2a", 0.0751, 0.6759, 0.1862], ["O", "2a", 0.0935, 0.6781, 0.8073], ["O", "2a", 0.2105, 0.2987, 0.0046], ["O", "2a", 0.2808, 0.6159, 0.5088], ["O", "2a", 0.407, 0.237, 0.3045], ["O", "2a", 0.4041, 0.248, 0.6961], ["O", "2a", 0.4826, 0.0355, 0.7904], ["O", "2a", 0.493, 0.0454, 0.2066]], "relaxed_in": "r²SCAN", "starting_structure": "a calculated one from the Materials Project"}, "values": {"largest_longitudinal_e_C_per_m2": 0.04, "largest_longitudinal_d_pC_per_N": 0.5, "largest_shear_d_pC_per_N": 1.1, "size_of_hydrostatic_d_pC_per_N": 0.2, "largest_longitudinal_g_mV_m_per_N": 8.3, "largest_thickness_coupling_k2_percent": 0.0, "largest_shear_thickness_coupling_k2_percent": 0.0, "largest_clamped_film_e31f_C_per_m2": 0.04, "largest_harvesting_figure_GPa": 0.03, "e_C_per_m2": {"e14": 0.01, "e16": 0.02, "e21": 0.01, "e22": -0.04, "e23": -0.02, "e25": 0.03, "e34": -0.01, "e36": 0.0}, "d_pC_per_N": {"d14": 0.2, "d16": 0.8, "d21": 0.4, "d22": -0.5, "d23": -0.1, "d25": 1.0, "d34": -0.2, "d36": 0.0}, "elastic_constants_GPa": {"C11": 78.0, "C12": 38.7, "C13": 21.2, "C22": 100, "C23": 35.7, "C33": 137, "C44": 34.3, "C55": 33.1, "C66": 30.1, "C15": -0.4, "C25": -0.4, "C35": -2.0, "C46": -0.2}}, "ground_state": {"method": "r²SCAN", "program": "dft", "energy_above_hull_meV_per_atom": 17, "magnetic_order": "none"}, "notes_on_the_results": {"notes": ["The longitudinal e is largest in size along b, at −0.04 C/m². Of that, 0.00 comes from the electrons with the atoms held, and −0.04 from the atoms' shifts.", "A plate's most nearly longitudinal thickness vibration has a coupling k² of under 0.1%, however the plate is cut. A shear thickness vibration's k² is under 0.1% in any cut.", "In a film that its substrate holds in the plane, the transverse coefficient e₃₁,f, which is the charge on its faces for a stretch in the plane, is up to 0.04 C/m² in size, with the film's normal along b. The harvesting figure e₃₁,f²/ε is under 0.1 GPa.", "In size, the largest longitudinal d is 0.5 pC/N, along b. The largest voltage coefficient g of a plate with electrodes on its faces, which is d over the free crystal's permittivity, both along its normal, is 8.3 mV m/N, along b. The largest shear coefficient of any cut is 1.1 pC/N in size, with the field along b, and the shear in the plane normal to the field. The hydrostatic coefficient, which is the polarisation that an equal pressure on all sides gives, is 0.2 pC/N in size. For a field along the polar axis, in whichever sense gives the larger result, the least of the three principal strain coefficients is −0.5 pC/N. That is no further from zero than its error of 0.8 pC/N, so its sign isn't settled.", "No total e here reaches 0.1 C/m², and two programs' values can differ by 0.02 C/m², so e and the figures that follow from it are rough."]}, "run_times": {"this_property": ["r²SCAN DFPT Γ-point phonons, permittivity and Born charges with their ground state (32 atoms, 20 k-points, further k-points of its own for the field's response): 71 s on 16 vCPUs (AMD EPYC).", "r²SCAN single point with Berry-phase polarisation, 9 runs (32 atoms, 48 k-points): 11 to 38 s each on 16 vCPUs, summing to 4.1 min.", "Together these used 84 vCPU-minutes."]}}